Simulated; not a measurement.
{"title": "the first reaction of F₂ near the Ge–Ge dimer bond of (*Ge)₂(*GeH)GeF, on Ge(100)-(2×1), with one H on each dimer atom", "sort": "an etchant's first reaction at a bond", "process": "chemical etching, by neutral molecules or atoms in a vacuum, with no ions, light or solvent", "equation": "the surface + F₂(g) → 2 F (together on a further Ge46), with the surface's Ge38–Ge46 parted", "notation": "A star marks an atom that is bound to the rest of the solid, a dot a dangling bond, and (g) one molecule or atom in the gas.", "surface": "Ge(100)-(2×1), with one H on each dimer atom. On the reacting Ge atom, F took the place of H.", "molecules": ["F₂, fluorine"], "method": {"slab": "The slab was cut from the bulk crystal, with 7 atomic layers and an H-capped back. The lowest 2 layers and their H are held. For this record DFT relaxed all but the 32 held atoms of the slab's 80 (Ge₅₆H₂₃F), in a periodic cell of 11.31 by 11.31 Å at 90° (1.28 nm²) that is 27.5 Å high. The cell's sides and the held atoms' places were set beforehand, with our DFT code, another plane-wave PAW code.", "dft": "Plane-wave PAW DFT in VASP 6.6.1, with a cutoff of 500 eV, a 2×2 mesh of k-points shifted from Γ by 0.5 and 0.5 of a step, Gaussian smearing of 0.01 eV and a dipole correction. Each gas is one molecule in a box, at the same cutoff. The PAW datasets are VASP's F_GW_new, Ge_GW, Ge_d and H_GW, whose projectors are applied in real space on slabs. Of an element's two, the one with the d shell as valence is for its atoms in the bonds that the search named, those that leave, those bound to N, O or F before the step, and a gas's. Structures were converged on r²SCAN+rVV10's own forces, to 0.045 eV/Å unless a doubt says otherwise, by our optimiser, in which a learned potential only chooses the next point. Each energy is then a single point from a fresh start, with its total moment held at a whole number. Where a closed shell on a slab had orbitals that polarise easily, or a narrow gap, a start with opposed moments was tried too, and a triplet if that won, if the gap was narrow or, in r²SCAN+rVV10, if one atom had filled and empty levels close together. A molecule with a small gap was tried at other total moments. Other methods began from r²SCAN+rVV10's moments, and on a slab kept an open shell's total. The lowest state is given, and that search can miss a lower one. The values in HSE06-D3(BJ), rev-vdW-DF2 and RPBE are such single points on r²SCAN+rVV10's structures, and not those methods' own minima or saddles. RPBE has no dispersion term, so can put a state that dispersion binds, as it does a large adsorbed molecule, far too high. Short launches in RPBE start each run, seed its spins, and print the charges of r²SCAN+rVV10's orbitals, which they then hold still. Their energies and forces, of which VASP can warn, aren't used. HSE06's exact exchange is on VASP's coarser grid (PRECFOCK = Fast), which by an estimate puts about 1% of such cases off by 0.02 to 0.05 eV, or over 10% of a small value.", "search": "Paths were searched with the potential PET-MAD (PET-MAD-S 1.6, learned from r²SCAN without spin), with D3(BJ) added. From 3 choices of reacting atoms it relaxed 80 poses with the bonds half made, tried to climb from 16 of them to saddles, and drove the bonds from 10 other starts, and found 10 paths, repeats included. The choices were of these sorts: end on; side on. One of the lowest paths was then tried in DFT. A lower path, or another reaction altogether, may exist. Any barrier between the gas and the path's start wasn't searched for in DFT. Beside those counts, a second search from 40 new starts, with another learned potential, offered DFT no further path. Paths that begin after some other reaction were refused.", "zero_point_terms": "They are harmonic, from the vibrations of 8 atoms at and around the reacting bonds, with all the others held. DFT's are from central differences of 0.03 Å, which soften the turning of an X–H, so that a free H₂'s or HF's reads up to about 200i cm⁻¹. "}, "known_errors": ["Where 17 saddles from the same search were set against experiments, mostly for small molecules on silicon and metals, r²SCAN+rVV10's energy from the gas was off by 0.38 eV on average (70% of their mean size), and too low in 16. Against seven measured activation energies of eliminations from silanes, halodisilanes and germanes in the gas, r²SCAN+rVV10 with zero-point terms was off by 0.18 eV on average (8%), and missed our mark on the changes between like reactions (0.28 eV off, or about 100% of their mean size). On those molecules ωB97M-V (7%) and CCSD(T) (5%) met our marks. The highest step of one atom's removal didn't predict the measured activation energies of eight whole etches of Si and SiO₂, and missed our mark. Three of those, all by halogens or their atoms, had a stage for which no path to a stable product was found, and the other five were off by 0.8 eV on average (about 80%). These checks, and any counts of repeated searches, are from calculations in our DFT code, another code. The quickest 26 of 28 steps that were searched afresh in both codes had the same sort of outcome, though in one a search found only a part of the path. Their r²SCAN+rVV10 barriers and other energies differed by a mean 0.018 eV (under 2%), and by at most 0.05 eV but for two reaction energies (0.13 and 0.28 eV), whose searches probably found different products. The other 2 weren't compared.", "In a random 44 steps with a whole barrier, a harder search from another seed moved that by a mean 0.04 eV (3%), and lowered no highest saddle by over 0.05 eV, but in two it found only a barrier 0.3 or 0.5 eV (5 or 48%) higher. Of eight with a partial or stray path, it lowered one by 1.05 eV (75% of those barriers' mean). Of 11 with no barrier, it gave a saddle in one. ", "Energies are electronic ones, extrapolated to no smearing, with no zero-point, thermal or entropy terms and no spin–orbit coupling. They hold for this slab and coverage, and the slab's size wasn't varied for this case.", "Only this bond was searched, so the etchant may react more easily at another. "], "doubts": ["Some of these results are doubtful; see the notes after them."], "reacting_bonds": {"mechanism_searched": "A search for the cleavage of just this bond found no path from the whole etchant and surface. So this one asked only for one F–F bond's parting beside it, and the equation tells what followed.", "how_the_search_began": "end on", "bonds_to_break": ["F81–F82"], "pairs_that_the_search_drew_together": ["Ge49–F81"]}, "outcome": "No barrier was found along this path. DFT followed it downhill to the reacted state. It starts 0.09 eV below the reactants apart, with the gas's nearest atom 2.8 Å from one of the surface's. That took a rough scan of the bonds' lengths out of a shallow minimum, which rose by no more than 0.01 eV.", "values": [{"quantity": "barrier from the path's start to its end", "definition": "No saddle was found, in r²SCAN+rVV10. The other methods didn't test that.", "eV": {"r²SCAN+rVV10": 0.0}}, {"quantity": "adsorption energy", "definition": "The energy of the path's start less that of the reactants apart. It's negative where the gas binds, before it reacts. Only places near the reacting sites were searched.", "eV": {"r²SCAN+rVV10": -0.09, "HSE06-D3(BJ)": -0.03, "rev-vdW-DF2": -0.16, "RPBE": -0.09}, "agreement": "The slab's 3 methods with dispersion agree on the sign, and span 0.13 eV. RPBE, without dispersion, has the same sign as r²SCAN+rVV10.", "zero_point_term_to_add_eV": {"r²SCAN+rVV10": 0.0}}, {"quantity": "reaction energy", "definition": "The energy of the path's end less that of the reactants apart. It's negative where the step releases energy. The product is the minimum in which this path ends, and may not be the lowest.", "eV": {"r²SCAN+rVV10": -4.22, "HSE06-D3(BJ)": -3.76, "rev-vdW-DF2": -4.23, "RPBE": -3.59}, "agreement": "The slab's 3 methods with dispersion agree on the sign, and span 0.47 eV, or 11% of r²SCAN+rVV10's value. RPBE, without dispersion, has the same sign as r²SCAN+rVV10.", "zero_point_term_to_add_eV": {"r²SCAN+rVV10": 0.04}}], "notes": ["HSE06-D3(BJ)'s values, and any that build on them, are less sure for the path's start, where r²SCAN+rVV10's gap is under 0.3 eV, since exact exchange on so few k-points can open a false gap."], "states": {"about": "All of these are r²SCAN+rVV10's, unless a key names another method. An atom's number is its place in the cell, and a bonded neighbour is any atom within about 1.3 times the sum of the covalent radii, which at a saddle can be a mere contact. Energies count from the surface before the step, with any arriving gas far away. Stiff vibrations are the harmonic ones above 1300 cm⁻¹, of the atoms around the reacting bonds alone. A slab's gap and edges are those of the whole thin slab at its k-points, surface states and underside included, so they aren't the material's own. Those points omit Γ, so they can overstate even the slab's gap, and serve only to compare states. Where a molecule has no bound empty level, its LUMO is a state of its box. The dipole is the whole cell's, and is positive where its positive end is on top. Bader's charges are left out where their basins were doubtful, and on a slab with covalent bonds between like atoms, where their signs can mislead. Hirshfeld's are on another scale, and are usually several times smaller. ", "in_order": [{"state": "the surface before the step", "is": "a minimum", "stiff_vibrations_per_cm": [2065], "bonded_neighbours_Å": {"Ge49": "F80 1.77, Ge41 2.45, Ge42 2.45, Ge52 2.51"}, "hirshfeld_charges_e": {"Ge49": 0.18}, "gap_eV": {"r²SCAN+rVV10": 1.39, "HSE06-D3(BJ)": 1.75}, "band_edges_from_the_vacuum_eV": {"r²SCAN+rVV10": {"highest_filled": -5.22, "lowest_empty": -3.83}, "HSE06-D3(BJ)": {"highest_filled": -5.41, "lowest_empty": -3.66}}, "dipole_e_Å": -0.24}, {"state": "the arriving gas", "is": "a molecule of F₂", "lengths_Å": {"F81–F82": 1.4}, "bonded_neighbours_Å": {"F81": "F82 1.40", "F82": "F81 1.40"}, "hirshfeld_charges_e": {"F81": 0.0, "F82": 0.0}, "homo_lumo_gap_eV": {"r²SCAN+rVV10": 4.66, "HSE06-D3(BJ)": 7.13}}, {"state": "the path's start", "is": "a minimum", "energy_eV": -0.09, "lengths_Å": {"F81–F82": 1.43, "Ge49–F81": 4.65}, "stiff_vibrations_per_cm": [2076], "bonded_neighbours_Å": {"Ge49": "F80 1.77, Ge41 2.45, Ge42 2.45, Ge52 2.51", "F81": "F82 1.43", "F82": "F81 1.43"}, "hirshfeld_charges_e": {"Ge49": 0.18, "F81": -0.01, "F82": -0.03}, "gap_eV": {"r²SCAN+rVV10": 0.0, "HSE06-D3(BJ)": 0.63}, "dipole_e_Å": -0.38}, {"state": "the path's end", "is": "a minimum", "energy_eV": -4.22, "lengths_Å": {"F81–F82": 2.52, "Ge49–F81": 4.76}, "stiff_vibrations_per_cm": [2072], "bonded_neighbours_Å": {"Ge49": "F80 1.76, Ge41 2.45, Ge42 2.46, Ge52 2.50", "F81": "Ge46 1.94", "F82": "Ge46 1.79"}, "hirshfeld_charges_e": {"Ge49": 0.2, "F81": -0.26, "F82": -0.24}, "gap_eV": {"r²SCAN+rVV10": 0.31, "HSE06-D3(BJ)": 0.61}, "dipole_e_Å": -0.61, "other_bonds_since_the_reactants": "Ge46–F81 and Ge46–F82 formed, and Ge38–Ge46 parted"}]}, "structures": {"about": "Positions in Å of the reacting groups and the atoms that hold them, with the vacuum along +z. The minima and saddles are r²SCAN+rVV10's. The slab is periodic in its plane, so two bonded atoms may be printed a cell apart.", "the path's start": "Ge41 4.29 4.15 14.02; Ge42 7.16 7.02 14.02; Ge46 1.33 7.15 14.03; Ge49 6.20 5.11 15.22; Ge52 7.97 3.34 15.30; F80 5.75 5.56 16.87; F81 2.74 6.23 18.12; F82 1.54 6.11 18.90", "the path's end": "Ge41 4.31 4.13 14.00; Ge42 7.11 7.04 14.03; Ge46 1.69 6.42 14.84; Ge49 6.19 5.10 15.23; Ge52 7.96 3.32 15.29; F80 5.84 5.50 16.90; F81 1.48 4.50 14.99; F82 3.00 6.21 16.04"}, "notes_on_the_results": {"doubts": ["By the path's end, Ge38–Ge46 parted too. The search didn't ask for that, and the energies include it.", "In the path's start the slab has no gap over its k-points, as where a carrier spreads through it, so its total moment is only the one that was imposed. ", "The single point of the path's start has a force of 0.35 eV/Å, where the run that made its structure had 0.04.", "DFT gives the path's start an imaginary vibration, of 214i cm⁻¹, so it may be no true minimum."]}, "run_times": ["r²SCAN+rVV10 relaxation in VASP, with the learned potential PET-MAD choosing the steps (80 atoms): 592 s on 16 vCPUs (AMD EPYC).", "r²SCAN+rVV10 single point in VASP, after a rough start in RPBE, 8 runs (80 to 82 atoms): 241 to 7,853 s each on 32 vCPUs (AMD EPYC, Intel Xeon).", "search for the step's paths with the learned potential PET-MAD and D3(BJ), 2 runs (82 atoms): 654 to 4,420 s each on 16 vCPUs (AMD EPYC).", "starts for a second search with the learned potential PET-MAD and D3(BJ), 2 runs (82 atoms): 182 to 275 s each on 8 vCPUs (AMD EPYC).", "searches for saddles and their ends with a learned potential, and not DFT, 2 runs (82 atoms): 65 to 243 s each on one shared H100.", "r²SCAN+rVV10 relaxation in VASP, with the learned potential PET-MAD choosing the steps, 5 runs (80 to 82 atoms): 379 to 1,348 s each on 32 vCPUs (AMD EPYC).", "r²SCAN+rVV10 relaxation of a molecule in VASP, with the learned potential PET-MAD choosing the steps (2 atoms): 123 s on 8 vCPUs (AMD EPYC).", "r²SCAN+rVV10 single point of a molecule in VASP, after a rough start in RPBE (2 atoms): 95 s on 8 vCPUs (AMD EPYC).", "r²SCAN+rVV10 search for saddles and their ends in VASP, with the learned potential PET-MAD choosing the steps, 2 runs (82 atoms): 14,124 to 29,183 s each on 32 vCPUs (AMD EPYC, Intel Xeon).", "search for the lowest product with the learned potential PET-MAD and D3(BJ) (82 atoms): 193 s on 16 vCPUs (AMD EPYC).", "rev-vdW-DF2 single point of a molecule in VASP, after a rough start in RPBE (2 atoms): 82 s on 8 vCPUs (AMD EPYC).", "RPBE single point of a molecule in VASP, after a rough start in RPBE (2 atoms): 48 s on 8 vCPUs (AMD EPYC).", "HSE06-D3(BJ) single point of a molecule in VASP, after a rough start in RPBE (2 atoms): 30 s on 8 vCPUs (AMD EPYC).", "rev-vdW-DF2 single point in VASP, after a rough start in RPBE, 4 runs (80 to 82 atoms): 276 to 7,867 s each on 16 vCPUs (AMD EPYC, Intel Xeon).", "RPBE single point in VASP, after a rough start in RPBE, 4 runs (80 to 82 atoms): 238 to 2,652 s each on 16 vCPUs (AMD EPYC, Intel Xeon).", "HSE06-D3(BJ) single point in VASP, after a rough start in RPBE, 4 runs (80 to 82 atoms): 442 to 4,790 s each on 32 vCPUs (AMD EPYC, Intel Xeon).", "r²SCAN+rVV10 force constants by finite differences in VASP, 5 runs (80 to 82 atoms): 3,720 to 18,525 s each on 32 vCPUs (AMD EPYC, Intel Xeon).", "r²SCAN+rVV10 force constants by finite differences in VASP (2 atoms): 323 s on 8 vCPUs (AMD EPYC).", "search for open lines to the bond with the learned potential PET-MAD and D3(BJ) (82 atoms): 794 s on 16 vCPUs (AMD EPYC).", "r²SCAN+rVV10 search for a direct attack in VASP, with the learned potential PET-MAD choosing the steps (82 atoms): 38,635 s on 32 vCPUs (AMD EPYC).", "search for an intact product with the learned potential PET-MAD and D3(BJ) (82 atoms): 169 s on 16 vCPUs (Intel Xeon)."]}